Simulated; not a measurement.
{"formula": "C14H11Br2N3O2", "space_group": "P-1", "property": "electric field gradients and quadrupole couplings", "method": {"name": "r²SCAN+rVV10", "program": "dft", "known_error": "In our tests on 74 crystals, 83 quadrupole couplings of various elements lay typically 10% from the measured ones, and within 25% four times in five, though small ones can be far off."}, "notes": ["The gradients are for atoms at rest. Vzz is the tensor's principal value of largest size. A coupling is the size of eQVzz/h, for the isotope's tabulated quadrupole moment Q (Stone, IAEA, INDC(NDS)-0833, 2021). A site's number counts its element's sites in the structure's order.", "Our tests had no ²H, and no ¹⁴N in a molecule. Where water or a CH₃, NH₃ or NH₄ group turns, a measured coupling is an average, and can be far smaller.", "The remaining notes are on the crystal's structure and ground state.", "In a crystal of molecules, the gap in r²SCAN+rVV10 was typically 35 to 45% narrower than by G₀W₀ in our tests."], "caution": "Some of these results are doubtful; see the notes after them.", "values": {"sites": {"C1": {"Vzz_1e21_V_per_m2": -3.54, "asymmetry": 0.06}, "C2": {"Vzz_1e21_V_per_m2": 2.31, "asymmetry": 0.25}, "C3": {"Vzz_1e21_V_per_m2": -1.67, "asymmetry": 0.52}, "C4": {"Vzz_1e21_V_per_m2": 2.72, "asymmetry": 0.12}, "C5": {"Vzz_1e21_V_per_m2": 2.07, "asymmetry": 0.9}, "C6": {"Vzz_1e21_V_per_m2": -3.31, "asymmetry": 0.02}, "C7": {"Vzz_1e21_V_per_m2": 2.18, "asymmetry": 0.9}, "C8": {"Vzz_1e21_V_per_m2": -1.71, "asymmetry": 0.89}, "C9": {"Vzz_1e21_V_per_m2": -3.28, "asymmetry": 0.52}, "C10": {"Vzz_1e21_V_per_m2": 2.75, "asymmetry": 0.22}, "C11": {"Vzz_1e21_V_per_m2": 2.8, "asymmetry": 0.13}, "C12": {"Vzz_1e21_V_per_m2": -3.55, "asymmetry": 0.66}, "C13": {"Vzz_1e21_V_per_m2": 4.89, "asymmetry": 0.06}, "C14": {"Vzz_1e21_V_per_m2": 2.77, "asymmetry": 0.24}, "H1": {"Vzz_1e21_V_per_m2": 1.69, "asymmetry": 0.27, "isotope": "2H", "quadrupole_coupling_size_MHz": 0.117, "highest_NQR_line_MHz": 0.095}, "H2": {"Vzz_1e21_V_per_m2": 2.84, "asymmetry": 0.09, "isotope": "2H", "quadrupole_coupling_size_MHz": 0.197, "highest_NQR_line_MHz": 0.152}, "H3": {"Vzz_1e21_V_per_m2": 2.85, "asymmetry": 0.07, "isotope": "2H", "quadrupole_coupling_size_MHz": 0.197, "highest_NQR_line_MHz": 0.151}, "H4": {"Vzz_1e21_V_per_m2": 2.88, "asymmetry": 0.07, "isotope": "2H", "quadrupole_coupling_size_MHz": 0.199, "highest_NQR_line_MHz": 0.153}, "H5": {"Vzz_1e21_V_per_m2": 2.68, "asymmetry": 0.08, "isotope": "2H", "quadrupole_coupling_size_MHz": 0.185, "highest_NQR_line_MHz": 0.143}, "H6": {"Vzz_1e21_V_per_m2": 2.72, "asymmetry": 0.1, "isotope": "2H", "quadrupole_coupling_size_MHz": 0.188, "highest_NQR_line_MHz": 0.145}, "H7": {"Vzz_1e21_V_per_m2": 2.86, "asymmetry": 0.1, "isotope": "2H", "quadrupole_coupling_size_MHz": 0.198, "highest_NQR_line_MHz": 0.153}, "H8": {"Vzz_1e21_V_per_m2": 2.86, "asymmetry": 0.05, "isotope": "2H", "quadrupole_coupling_size_MHz": 0.198, "highest_NQR_line_MHz": 0.151}, "H9": {"Vzz_1e21_V_per_m2": 2.66, "asymmetry": 0.08, "isotope": "2H", "quadrupole_coupling_size_MHz": 0.184, "highest_NQR_line_MHz": 0.142}, "H10": {"Vzz_1e21_V_per_m2": 2.87, "asymmetry": 0.07, "isotope": "2H", "quadrupole_coupling_size_MHz": 0.198, "highest_NQR_line_MHz": 0.152}, "H11": {"Vzz_1e21_V_per_m2": 2.78, "asymmetry": 0.09, "isotope": "2H", "quadrupole_coupling_size_MHz": 0.192, "highest_NQR_line_MHz": 0.149}, "O1": {"Vzz_1e21_V_per_m2": 19.7, "asymmetry": 0.29, "isotope": "17O", "quadrupole_coupling_size_MHz": 12.2, "highest_NQR_line_MHz": 3.6}, "O2": {"Vzz_1e21_V_per_m2": 17.0, "asymmetry": 0.68, "isotope": "17O", "quadrupole_coupling_size_MHz": 10.6, "highest_NQR_line_MHz": 2.94}, "N1": {"Vzz_1e21_V_per_m2": -8.02, "asymmetry": 0.22, "isotope": "14N", "quadrupole_coupling_size_MHz": 3.96, "highest_NQR_line_MHz": 3.19}, "N2": {"Vzz_1e21_V_per_m2": -11.3, "asymmetry": 0.35, "isotope": "14N", "quadrupole_coupling_size_MHz": 5.59, "highest_NQR_line_MHz": 4.68}, "N3": {"Vzz_1e21_V_per_m2": -8.43, "asymmetry": 0.01, "isotope": "14N", "quadrupole_coupling_size_MHz": 4.17, "highest_NQR_line_MHz": 3.14}, "Br1": {"Vzz_1e21_V_per_m2": 72.3, "asymmetry": 0.09, "Vzz_axis": "towards a neighbouring C", "isotope": "79Br", "quadrupole_coupling_size_MHz": 539, "highest_NQR_line_MHz": 270}, "Br2": {"Vzz_1e21_V_per_m2": 75.6, "asymmetry": 0.09, "Vzz_axis": "towards a neighbouring C", "isotope": "79Br", "quadrupole_coupling_size_MHz": 564, "highest_NQR_line_MHz": 283}}}, "structure": {"cell": {"a": 6.958, "b": 7.984, "c": 15.113, "alpha": 77.97, "beta": 86.81, "gamma": 63.68}, "sites": [["C", "2i", 0.0383, 0.0007, 0.1865], ["C", "2i", 0.0162, 0.3752, 0.6299], ["C", "2i", 0.0644, 0.8056, 0.8018], ["C", "2i", 0.1187, 0.6846, 0.968], ["C", "2i", 0.1618, 0.6501, 0.8804], ["C", "2i", 0.1775, 0.5744, 0.4148], ["C", "2i", 0.1764, 0.6613, 0.4865], ["C", "2i", 0.1907, 0.1565, 0.5301], ["C", "2i", 0.2003, 0.2394, 0.6004], ["C", "2i", 0.2082, 0.5378, 0.043], ["C", "2i", 0.3012, 0.4658, 0.8687], ["C", "2i", 0.3427, 0.3563, 0.0293], ["C", "2i", 0.3779, 0.3621, 0.3189], ["C", "2i", 0.3924, 0.3185, 0.9431], ["H", "2i", -0.009, 0.8762, 0.5978], ["H", "2i", 0.0253, 0.4407, 0.6844], ["H", "2i", 0.0127, 0.827, 0.9784], ["H", "2i", 0.1728, 0.5668, 0.1102], ["H", "2i", 0.2791, 0.2855, 0.3275], ["H", "2i", 0.3244, 0.6217, 0.5235], ["H", "2i", 0.3317, 0.0484, 0.5064], ["H", "2i", 0.3404, 0.4384, 0.8012], ["H", "2i", 0.3254, 0.4741, 0.2577], ["H", "2i", 0.502, 0.1768, 0.9339], ["H", "2i", 0.4547, 0.737, 0.6851], ["O", "2i", 0.0203, 0.0715, 0.3441], ["O", "2i", 0.3694, 0.4431, 0.396], ["N", "2i", 0.0033, 0.2086, 0.4877], ["N", "2i", 0.0699, 0.7699, 0.7216], ["N", "2i", 0.1236, 0.8429, 0.1795], ["Br", "2i", 0.4602, 0.1524, 0.1315], ["Br", "2i", 0.472, 0.1707, 0.6534]], "relaxed_in": "r²SCAN+rVV10", "starting_structure": "a measured one from the Crystallography Open Database"}, "ground_state": {"method": "r²SCAN+rVV10", "program": "dft", "energy_above_hull_meV_per_atom": 404, "magnetic_order": "none"}, "notes_on_the_results": {"notes": ["By Löwdin's projections, Br1's p orbital along the axis of Vzz holds 1.21 electrons, and the two across it 1.94 each on average; Br2's p orbital along the axis of Vzz holds 1.18 electrons, and the two across it 1.94 each on average. These counts move charge from anions to cations, so they compare only between sites with like neighbours, and to about 0.03 electron. In our tests such counts followed large changes of a gradient, but not always those of about 10%.", "Where the asymmetry is near 1, Vzz's sign and axis say little."]}, "run_times": {"this_property": ["r²SCAN+rVV10 single point with electric field gradients (64 atoms, 72 k-points): 25 s on 16 vCPUs (AMD EPYC).", "r²SCAN+rVV10 single point (64 atoms, 72 k-points): 49 s on 16 vCPUs (AMD EPYC).", "Together these used 20 vCPU-minutes."]}}